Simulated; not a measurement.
{"formula": "Ni2RhSb", "space_group": "P4/mmm", "property": "electric field gradients and quadrupole couplings", "method": {"name": "r²SCAN", "program": "our DFT code", "known_error": "In our tests on 74 crystals, 83 quadrupole couplings of various elements lay typically 10% from the measured ones, and within 25% four times in five, though small ones can be far off."}, "notes": ["The gradients are for atoms at rest. Vzz is the tensor's principal value of largest size. A coupling is the size of eQVzz/h, for the isotope's tabulated quadrupole moment Q (Stone, IAEA, INDC(NDS)-0833, 2021).", "Spin–orbit coupling is left out, which can move the gradients at and beside Sb. In our tests it moved some heavy elements' by next to nothing, and Bi's in Bi₂Se₃ by over half.", "The gradient at Ni is less sure than the known error says. In our repeats of gradients over 0.3 × 10²¹ V/m² that passed our other checks, our DFT code's and VASP's sizes differed by over a quarter at 17 of 48 sites of Ni and 12 of 44 of Ir, against 4% of all others."], "caution": "Some of these results are doubtful; see the notes after them.", "structure": {"cell": {"a": 3.792, "c": 3.75}, "sites": [["Ni", "2e", 0, 0.5, 0.5], ["Rh", "1a", 0, 0, 0], ["Sb", "1c", 0.5, 0.5, 0]], "relaxed_in": "r²SCAN", "starting_structure": "a calculated one from the Alexandria database"}, "values": {"sites": {"Ni": {"Vzz_1e21_V_per_m2": -4.58, "asymmetry": 0.23, "isotope": "61Ni", "quadrupole_coupling_size_MHz": 17.9, "highest_NQR_line_MHz": 9.05}, "Rh": {"Vzz_1e21_V_per_m2": -9.82, "asymmetry": 0.0}, "Sb": {"Vzz_1e21_V_per_m2": 3.99, "asymmetry": 0.0, "Vzz_axis": "along c", "isotope": "121Sb", "quadrupole_coupling_size_MHz": 52.4, "highest_NQR_line_MHz": 15.7}}}, "ground_state": {"method": "r²SCAN", "program": "our DFT code", "energy_above_hull_meV_per_atom": 91, "magnetic_order": "none"}, "notes_on_the_results": {"notes": ["By Löwdin's projections, Sb's p orbital along the axis of Vzz holds 1.15 electrons, and the two across it 1.12 each on average. These counts move charge from anions to cations, so they compare only between sites with like neighbours, and to about 0.03 electron. In our tests an imbalance of under 0.2 electron followed the gradient poorly.", "At Ni and Rh, a coarser mesh of k-points may change the gradient by up to a quarter, or by 0.04 × 10²¹ V/m² where it is small."]}, "run_times": {"this_property": ["Our DFT code, r²SCAN single point with electric field gradients (4 atoms, 18,522 k-points): 18 s on 16 vCPUs (AMD EPYC).", "Our DFT code, r²SCAN single point with electric field gradients (4 atoms, 6,750 k-points): 20 s on 4 vCPUs (AMD EPYC).", "Our DFT code, r²SCAN single point (4 atoms, 3,920 k-points): 20 s on 4 vCPUs (AMD EPYC).", "Together these used 7.5 vCPU-minutes."]}}